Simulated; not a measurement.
{"step": "NH2* + NH* → NH3* + N*", "face": "Ir(211)", "about": "Part of a network of reactions for the thermal atomic layer deposition of Ir on itself. The slab was cut from the crystal at rev-vdW-DF2's lattice (a = 3.859 Å), and is 8.5 Å thick, with its lowest 50% of atoms held. It has (111) terraces three atoms wide, between (100) steps. In rev-vdW-DF2's tests of this slab with Cl, CO and an adatom, a finer k-mesh than the energies' moved an energy of adsorption by up to 0.008 eV (0.4%), a wider cell (where the site was the same) by 0.009 eV (0.5%), and more held layers by 0.02 eV (1.2%), where the percentages are of those energies' mean size.", "method": "Plane-wave PAW DFT in our DFT code. rev-vdW-DF2 made the structures and vibrations, from starts that learned potentials proposed, and r²SCAN+rVV10, optB88-vdW and RPBE are single points on those structures. optB88-vdW is close kin to rev-vdW-DF2, so their agreement shows little, and RPBE has no dispersion, so it binds large fragments too weakly. A star marks what is adsorbed. Each fragment is alone in its cell on a clean face, where a film that grows is crowded and rough. Energies are electronic, with no zero-point energy unless they say so. The slab is Ir72, with its lowest 36 atoms held, in a cell of 1.09 nm² by 25 Å, with a dipole correction. Its k-mesh is 2×2 shifted for structures and 3×3 shifted for energies, which are extrapolated from a Gaussian smearing of 0.2 eV. Each energy had a search for lower electronic states. rev-vdW-DF2's also tested for a magnet, and the other methods have spin only where it found one. Wavenumbers are with the slab held still, so by the reduced mass the stretch of a bond to one of its atoms is too low, by up to about half where that atom is much the lighter. Reactants and products are each at their lowest found, and apart, from runs that aren't among those timed here. Atoms count as bonded within 1.22 times the sum of their covalent radii plus 0.1 Å, and hollows of different stacking aren't told apart.", "search": "The learned potential PET-MAD began 18 scans and 40 guesses with the bonds half made, and refined the lowest, which it also tried at 24 other places. Another learned potential climbed from 32 copies of the lowest tops. DFT tried 4 of the lowest paths, and a lower one may exist. Moves between sites and conformers are taken to be faster than the step. One calculator jumped between all these structures, which is the likely cause of any warning on its trajectory's energy.", "known_errors": ["Against 15 barriers of small molecules on Ru, Rh, Ir and NiAl, derived from measurements (three are those of functionals that match molecular beams, one of them RPBE), the mean absolute error was 0.41 eV (46% of the mean size) in rev-vdW-DF2, 0.50 (55%) in r²SCAN+rVV10, 0.35 (39%) in optB88-vdW and 0.16 (18%) in RPBE. On average rev-vdW-DF2 put the 7 from the gas 0.56 eV (77%) too low, the 5 splittings on the surface 0.29 eV (31%) too low and the 3 recombinations 0.28 eV (22%) too high. In rev-vdW-DF2, 29 differences between them of over 0.2 eV (0.87 on average) were 58% off, and 86% had the right sign. So rev-vdW-DF2 missed our pass mark (0.2 eV and 25%, with differences under 50% off and 85% right in sign). RPBE met it. Trends between faces are barely tested. No measured case had a halogen, a precursor or a large ligand, or was on Mo or a silicide.", "A random 162 steps were searched again on PET-MAD alone, about three times as hard and from another seed. In rev-vdW-DF2 its top was over 0.1 eV lower (about 14% of a typical barrier) in 24, and that much higher in 11. Only 10 of the lower ones were converged saddles that lead to the products, and those were at most 0.5 eV lower.", "As a test of the program alone, VASP made r²SCAN+rVV10 single points on the same structures for 1099 steps of smaller fragments without spin. Its barriers differed from our DFT code's by a mean 0.004 eV (0.6% of their mean size), and by at most 0.03."], "outcome": "The top is a saddle that was converged on DFT's forces, with a negative curvature along its mode. DFT relaxations from its two sides gave the structures before and after it. Those could stop at 0.05 eV/Å, so either may be a shelf and no true minimum.", "top_above_the_reactants_eV": {"rev-vdW-DF2": 1.62, "r²SCAN+rVV10": 1.71, "optB88-vdW": 1.57, "RPBE": 1.66, "range": "0.14 eV, 9% of their mean size (0.14 eV without RPBE)"}, "reaction_energy_eV": {"rev-vdW-DF2": 0.47, "r²SCAN+rVV10": 0.47, "optB88-vdW": 0.46, "RPBE": 0.4, "range": "0.07 eV, 16% of their mean size (0.01 eV without RPBE)", "signs": "agree"}, "rates": {"about": "By transition-state theory, at kT/h over the highest in free energy of the top and the two sides, with no tunnelling, diffusion or count of equivalent paths. Where two fragments meet, a constant is per site, and is to be multiplied by both coverages. The adsorbate's atoms vibrate harmonically on a rigid slab, with imaginary modes and those under 50 cm⁻¹ raised to that, which understates the entropy of what is loosely bound.", "°C": [200, 300, 400], "forward": {"rev-vdW-DF2_zero_point_change_to_the_top_eV": -0.07, "rev-vdW-DF2_prefactor_over_the_top_at_300_°C_per_s": "2.1e+13", "log10_rate_constant_per_s": {"rev-vdW-DF2": [-3.2, -0.3, 1.8], "r²SCAN+rVV10": [-4.2, -1.1, 1.1], "optB88-vdW": [-2.8, 0.1, 2.1], "RPBE": [-3.7, -0.7, 1.4], "range": [1.4, 1.2, 1.0], "range_without_RPBE": [1.4, 1.2, 1.0]}}, "backward": {"rev-vdW-DF2_zero_point_change_to_the_top_eV": -0.11, "rev-vdW-DF2_prefactor_over_the_top_at_300_°C_per_s": "3.6e+12", "log10_rate_constant_per_s": {"rev-vdW-DF2": [1.4, 3.4, 4.8], "r²SCAN+rVV10": [0.4, 2.6, 4.1], "optB88-vdW": [1.8, 3.7, 5.1], "RPBE": [0.2, 2.4, 4.0], "range": [1.6, 1.3, 1.1], "range_without_RPBE": [1.4, 1.1, 1.0]}}}, "in_rev-vdW-DF2": {"apart": {"NH2*": "N to 2 Ir", "NH*": "N to 2 Ir", "NH3*": "N to 1 Ir", "N*": "N to 2 Ir"}, "along_the_path": {"before": {"eV_against_the_top_on_the_structures_mesh": -0.65, "parting_N4–H5_Å": 1.03, "forming_N1–H5_Å": 5.11, "bonded": "N to 2 Ir (×2)"}, "top": {"eV_against_the_top_on_the_structures_mesh": 0.0, "parting_N4–H5_Å": 1.03, "forming_N1–H5_Å": 2.83, "bonded": "N to 1 Ir; N to 2 Ir"}, "after": {"eV_against_the_top_on_the_structures_mesh": -0.99, "parting_N4–H5_Å": 2.31, "forming_N1–H5_Å": 1.03, "bonded": "N to 1 Ir; N to 2 Ir"}}, "at_the_top": {"bonds_to_the_slab_Å": {"N1–Ir(s)": [1.98], "N4–Ir(s)": [1.92, 1.92]}, "own_bonds_Å": {"N1–H2": 1.02, "N1–H3": 1.02, "N4–H5": 1.03}, "bader_charge_e": -0.74, "bader_charges_e": {"N1": -0.97, "H2": 0.37, "H3": 0.37, "N4": -0.91, "H5": 0.4}, "work_function_eV": {"clean": 5.53, "with_it": 5.01}, "d_band_centre_of_the_bonded_atoms_when_clean_eV": -2.03, "largest_move_of_a_slab_atom_Å": 0.14, "wavenumbers_cm-1": "130i 84 98 283 310 453 493 545 609 784 852 1467 3303 3367 3492", "structure_Å": "N1 0.00 0.00 1.34; H2 0.61 -0.72 1.74; H3 -0.22 0.74 2.01; N4 -2.43 -2.66 1.25; H5 -1.91 -2.02 1.87; Ir(s) 0.04 0.38 -0.60; Ir(s) -1.68 -4.00 0.10; Ir(s) -3.89 -2.20 0.10"}}, "run_times": ["a search for a fragment's poses with the learned potential PET-MAD (75 atoms): 74 s on 16 vCPUs (AMD EPYC).", "a search for a step's saddles with the learned potential PET-MAD (77 atoms): 1,420 s on 16 vCPUs (AMD EPYC 9755).", "rev-vdW-DF2 search for a saddle and its ends in our DFT code, with the learned potential PET-MAD choosing the steps, 2 runs (77 atoms): 1,143 to 1,981 s each on 16 vCPUs (AMD EPYC 9755).", "rev-vdW-DF2 relaxation of a slab in our DFT code (72 atoms): 37 s on 16 vCPUs (AMD EPYC).", "rev-vdW-DF2 single point on a slab in our DFT code, with a search for lower electronic states, 3 runs (72 to 77 atoms): 23 to 727 s each on 16 vCPUs (AMD EPYC, AMD EPYC 9755).", "r²SCAN+rVV10 single point on a slab in our DFT code, with a search for lower electronic states, 2 runs (72 to 77 atoms): 120 to 388 s each on 16 vCPUs (AMD EPYC, AMD EPYC 9755).", "optB88-vdW single point on a slab in our DFT code, with a search for lower electronic states, 2 runs (72 to 77 atoms): 48 to 121 s each on 16 vCPUs (AMD EPYC, AMD EPYC 9755).", "RPBE single point on a slab in our DFT code, with a search for lower electronic states, 2 runs (72 to 77 atoms): 37 to 110 s each on 16 vCPUs (AMD EPYC, AMD EPYC 9755).", "searches for saddles and their ends with a learned potential, and not DFT (77 atoms): 38 s on one shared H100.", "rev-vdW-DF2 force constants of an adsorbate by finite differences in our DFT code (77 atoms): 1,185 s on 16 vCPUs (AMD EPYC 9755)."]}